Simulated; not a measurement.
{"formula": "Sr2MgNiIn6", "space_group": "P-3m1", "property": "plasma frequency and Fermi velocity", "method": {"name": "r²SCAN", "program": "The DFT code and BoltzTraP2 26.3.1", "known_error": "In our tests on 28 metals, its plasma frequencies missed the measured ones by 13% in the median and were mostly too high, most of all in the magnets Fe and FeSn, at 1.7 and 2.6 times the measured."}, "notes": ["BoltzTraP2 interpolated the bands from 1766 irreducible k-points. The sums over the Fermi surface are at 300 K, without spin–orbit coupling. The plasma frequency is Drude's, unscreened. All electrons are taken to have one mean free path λ, which isn't calculated. Correlations that make electrons heavier are left out."], "structure": {"cell": {"a": 6.959, "c": 6.278}, "sites": [["Sr", "2d", "1/3", "2/3", 0.1636], ["Mg", "1a", 0, 0, 0], ["Ni", "1b", 0, 0, 0.5], ["In", "6i", 0.1891, 0.8109, 0.6837]], "relaxed_in": "r²SCAN", "starting_structure": "a calculated one from the Alexandria database"}, "values": {"plasma_frequency_eV": 4.22, "rms_fermi_velocity_1e5_m_per_s": 6.25, "resistivity_times_mean_free_path_1e-16_ohm_m2": 18.2, "lowest_plasma_frequency_eV": 3.89, "highest_plasma_frequency_eV": 4.38, "resistivity_times_mean_free_path_along_best_axis_1e-16_ohm_m2": 17.7, "resistivity_times_mean_free_path_along_worst_axis_1e-16_ohm_m2": 19.3}, "ground_state": {"method": "r²SCAN", "program": "dft", "energy_above_hull_meV_per_atom": 83, "magnetic_order": "none"}, "notes_on_the_results": {"notes": ["The plasma frequency is 4.38 eV in the ab plane and 3.89 along c, with a root mean square of 4.22. On their own k-mesh, these sums have 0.46 states per eV and atom at the Fermi level.", "The resistivity times λ is 17.7 × 10⁻¹⁶ Ω m² in the ab plane and 19.3 along c, with a harmonic mean of 18.2."]}, "run_times": {"this_property": ["r²SCAN single point with band energies (10 atoms, 180 k-points, bands at 51 k-points): 24 s on 4 vCPUs (AMD EPYC).", "r²SCAN single point with band energies, 8 runs (10 atoms, 180 k-points): from 7 s (bands at 100 k-points) to 50 s (bands at 1,766 k-points) on 16 vCPUs (AMD EPYC), summing to 2.6 min.", "BoltzTraP2, band interpolation and Boltzmann transport, 5 runs (10 atoms): from 4 s (6 bands, 51 irreducible k-points) to 22 s (6 bands, 1,766 irreducible k-points) on 4 vCPUs (Intel Xeon), summing to 45 s.", "Together these used 46 vCPU-minutes."]}}